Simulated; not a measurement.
{"series": "Permittivity and gap: rutile TiO₂ with n times 2 Al for Ti and 1 O vacancy, in the lowest arrangement found, as a (101) film at −2% biaxial strain", "what_changes": "the share", "about": "These values are gathered from the members' own records, and the series may have further members that aren't given here. A pair of members is compared in the methods that have both. The methods disagree on it if two put it in opposite orders, each by more than any stated margin, and it's otherwise too close to tell if one is within that margin. Signs are counted likewise. A percentage is null where the mean size is within the margin. Agreement between methods doesn't show that they're right.", "quantities": [{"quantity": "1000 over the static permittivity normal to the film", "methods_and_checks": [{"for": ["n = 0"], "about": "DFT in VASP at 0 K, in small ordered cells, from structures that the learned potential PET-MAD proposed. Each functional has its own relaxations. A ferroelectric cell's permittivity is that of one frozen domain. So a dopant or strain that makes it more polar can lower it here, and yet raise it at room temperature, by bringing the Curie point nearer. No such permittivity has a check against measurements. Of the checks against measurements that bear on such cells, r²SCAN+rVV10 passed 1 and missed 3, as the members' records say. Undoped rutile TiO₂ is much too soft here. Its permittivity in r²SCAN+rVV10 is about 270 along a and 440 along c, against a measured 90 and 167 at room temperature, and 115 and 251 at 4 K (Samara and Peercy). So it probably turns polar too readily with strain or dopants. In PBEsol even the stress-free crystal distorts, by its vibration at (½, ½, ¼), which the real one doesn't."}, {"for": ["n = 1 in 16 formula units, Ti₁₄Al₂O₃₁", "n = 1 in 8 formula units, Ti₆Al₂O₁₅"], "about": "DFT in VASP at 0 K, in small ordered cells, from structures that the learned potential PET-MAD proposed. Each functional has its own relaxations. A ferroelectric cell's permittivity is that of one frozen domain. So a dopant or strain that makes it more polar can lower it here, and yet raise it at room temperature, by bringing the Curie point nearer. No such permittivity has a check against measurements. Of the checks against measurements that bear on such cells, r²SCAN+rVV10 passed 1 and missed 4, as the members' records say. It missed the check of changes with doping and alloying. A doped cell is one arrangement in one shape of cell, either of which can decide the sign of a change. Undoped rutile TiO₂ is much too soft here. Its permittivity in r²SCAN+rVV10 is about 270 along a and 440 along c, against a measured 90 and 167 at room temperature, and 115 and 251 at 4 K (Samara and Peercy). So it probably turns polar too readily with strain or dopants. In PBEsol even the stress-free crystal distorts, by its vibration at (½, ½, ¼), which the real one doesn't."}], "members": [{"member": "n = 0", "note": "Its own record lists a doubt.", "r²SCAN+rVV10": 3.4, "PBEsol": 1.8, "LDA": 4.1}, {"member": "n = 1 in 16 formula units, Ti₁₄Al₂O₃₁", "note": "By formal charges, its ions' shifts give a polarisation in µC/cm² of 7.5 in r²SCAN+rVV10, 7.5 in PBEsol and 7.6 in the LDA. Its own record lists a doubt.", "r²SCAN+rVV10": 4.2, "PBEsol": 1.5, "LDA": 4.9}, {"member": "n = 1 in 8 formula units, Ti₆Al₂O₁₅", "note": "As the cell repeats, its added Al atoms form endless sheets of sites under 4.7 Å apart. By formal charges, its ions' shifts give a polarisation in µC/cm² of 10.3 in r²SCAN+rVV10, 11.6 in PBEsol and 9.7 in the LDA.", "r²SCAN+rVV10": 17.5, "PBEsol": 15.6, "LDA": 17.5}], "agreement": {"margin": 0.4, "all methods": {"on_each_member's_sign": {"agree": 3, "disagree": 0}, "on_each_pair's_order": {"agree": 2, "disagree": 0, "too_close_to_tell": 1}}, "PBEsol against r²SCAN+rVV10": {"on_each_member's_sign": {"agree": 3, "disagree": 0}, "on_each_pair's_order": {"agree": 2, "disagree": 0, "too_close_to_tell": 1}, "mean_difference": -2.07, "mean_absolute_difference_as_percent_of_the_mean_size": 24.7, "mean_absolute_difference_in_changes_between_members_as_percent_of_their_mean_size": 7.8}, "LDA against r²SCAN+rVV10": {"on_each_member's_sign": {"agree": 3, "disagree": 0}, "on_each_pair's_order": {"agree": 3, "disagree": 0}, "mean_difference": 0.467, "mean_absolute_difference_as_percent_of_the_mean_size": 5.6, "mean_absolute_difference_in_changes_between_members_as_percent_of_their_mean_size": 5.0}}}, {"quantity": "1000 over the mean static permittivity", "methods_and_checks": [{"for": ["n = 0"], "about": "DFT in VASP at 0 K, in small ordered cells, from structures that the learned potential PET-MAD proposed. Each functional has its own relaxations. A ferroelectric cell's permittivity is that of one frozen domain. So a dopant or strain that makes it more polar can lower it here, and yet raise it at room temperature, by bringing the Curie point nearer. No such permittivity has a check against measurements. Of the checks against measurements that bear on such cells, r²SCAN+rVV10 passed 1 and missed 3, as the members' records say. Undoped rutile TiO₂ is much too soft here. Its permittivity in r²SCAN+rVV10 is about 270 along a and 440 along c, against a measured 90 and 167 at room temperature, and 115 and 251 at 4 K (Samara and Peercy). So it probably turns polar too readily with strain or dopants. In PBEsol even the stress-free crystal distorts, by its vibration at (½, ½, ¼), which the real one doesn't."}, {"for": ["n = 1 in 16 formula units, Ti₁₄Al₂O₃₁", "n = 1 in 8 formula units, Ti₆Al₂O₁₅"], "about": "DFT in VASP at 0 K, in small ordered cells, from structures that the learned potential PET-MAD proposed. Each functional has its own relaxations. A ferroelectric cell's permittivity is that of one frozen domain. So a dopant or strain that makes it more polar can lower it here, and yet raise it at room temperature, by bringing the Curie point nearer. No such permittivity has a check against measurements. Of the checks against measurements that bear on such cells, r²SCAN+rVV10 passed 1 and missed 4, as the members' records say. It missed the check of changes with doping and alloying. A doped cell is one arrangement in one shape of cell, either of which can decide the sign of a change. Undoped rutile TiO₂ is much too soft here. Its permittivity in r²SCAN+rVV10 is about 270 along a and 440 along c, against a measured 90 and 167 at room temperature, and 115 and 251 at 4 K (Samara and Peercy). So it probably turns polar too readily with strain or dopants. In PBEsol even the stress-free crystal distorts, by its vibration at (½, ½, ¼), which the real one doesn't."}], "members": [{"member": "n = 0", "note": "Its own record lists a doubt.", "r²SCAN+rVV10": 5.0, "PBEsol": 3.1, "LDA": 5.8}, {"member": "n = 1 in 16 formula units, Ti₁₄Al₂O₃₁", "note": "By formal charges, its ions' shifts give a polarisation in µC/cm² of 7.5 in r²SCAN+rVV10, 7.5 in PBEsol and 7.6 in the LDA. Its own record lists a doubt.", "r²SCAN+rVV10": 7.3, "PBEsol": 3.2, "LDA": 8.3}, {"member": "n = 1 in 8 formula units, Ti₆Al₂O₁₅", "note": "As the cell repeats, its added Al atoms form endless sheets of sites under 4.7 Å apart. By formal charges, its ions' shifts give a polarisation in µC/cm² of 10.3 in r²SCAN+rVV10, 11.6 in PBEsol and 9.7 in the LDA.", "r²SCAN+rVV10": 24.3, "PBEsol": 22.9, "LDA": 23.7}], "agreement": {"margin": 0.4, "all methods": {"on_each_member's_sign": {"agree": 3, "disagree": 0}, "on_each_pair's_order": {"agree": 2, "disagree": 0, "too_close_to_tell": 1}}, "PBEsol against r²SCAN+rVV10": {"on_each_member's_sign": {"agree": 3, "disagree": 0}, "on_each_pair's_order": {"agree": 2, "disagree": 0, "too_close_to_tell": 1}, "mean_difference": -2.47, "mean_absolute_difference_as_percent_of_the_mean_size": 20.2, "mean_absolute_difference_in_changes_between_members_as_percent_of_their_mean_size": 14.0}, "LDA against r²SCAN+rVV10": {"on_each_member's_sign": {"agree": 3, "disagree": 0}, "on_each_pair's_order": {"agree": 3, "disagree": 0}, "mean_difference": 0.4, "mean_absolute_difference_as_percent_of_the_mean_size": 6.6, "mean_absolute_difference_in_changes_between_members_as_percent_of_their_mean_size": 8.3}}}, {"quantity": "the permittivity between fields of ±1 MV/cm normal to the film", "methods_and_checks": [{"for": ["n = 0"], "about": "DFT in VASP at 0 K, in small ordered cells, from structures that the learned potential PET-MAD proposed. Each functional has its own relaxations. Of the checks against measurements that bear on such cells, r²SCAN+rVV10 passed none and missed 1, as the members' records say."}, {"for": ["n = 1 in 16 formula units, Ti₁₄Al₂O₃₁", "n = 1 in 8 formula units, Ti₆Al₂O₁₅"], "about": "DFT in VASP at 0 K, in small ordered cells, from structures that the learned potential PET-MAD proposed. Each functional has its own relaxations. Of the checks against measurements that bear on such cells, r²SCAN+rVV10 passed none and missed 1, as the members' records say. A doped cell is one arrangement in one shape of cell, either of which can decide the sign of a change."}], "members": [{"member": "n = 0", "note": "Its own record lists a doubt.", "r²SCAN+rVV10": 240.0, "PBEsol": 314.0, "LDA": 212.0}, {"member": "n = 1 in 16 formula units, Ti₁₄Al₂O₃₁", "note": "Its own record lists a doubt.", "r²SCAN+rVV10": 166.0, "PBEsol": 219.0, "LDA": 156.0}, {"member": "n = 1 in 8 formula units, Ti₆Al₂O₁₅", "note": "As the cell repeats, its added Al atoms form endless sheets of sites under 4.7 Å apart.", "r²SCAN+rVV10": 56.8, "PBEsol": 63.5, "LDA": 56.7}], "agreement": {"margin": 6.4, "all methods": {"on_each_member's_sign": {"agree": 3, "disagree": 0}, "on_each_pair's_order": {"agree": 3, "disagree": 0}}, "PBEsol against r²SCAN+rVV10": {"on_each_member's_sign": {"agree": 3, "disagree": 0}, "on_each_pair's_order": {"agree": 3, "disagree": 0}, "mean_difference": 44.6, "mean_absolute_difference_as_percent_of_the_mean_size": 28.9, "mean_absolute_difference_in_changes_between_members_as_percent_of_their_mean_size": 36.7}, "LDA against r²SCAN+rVV10": {"on_each_member's_sign": {"agree": 3, "disagree": 0}, "on_each_pair's_order": {"agree": 3, "disagree": 0}, "mean_difference": -12.7, "mean_absolute_difference_as_percent_of_the_mean_size": 8.2, "mean_absolute_difference_in_changes_between_members_as_percent_of_their_mean_size": 15.2}}}, {"quantity": "the gap, in eV", "methods_and_checks": [{"for": ["n = 0"], "about": "DFT in VASP at 0 K, in small ordered cells, from structures that the learned potential PET-MAD proposed. Each functional has its own relaxations, but for the hybrids and any G₀W₀, which are on the r²SCAN+rVV10 structures. Of the checks against measurements that bear on such cells, HSE06 passed 1 and missed none, as the members' records say."}, {"for": ["n = 1 in 16 formula units, Ti₁₄Al₂O₃₁", "n = 1 in 8 formula units, Ti₆Al₂O₁₅"], "about": "DFT in VASP at 0 K, in small ordered cells, from structures that the learned potential PET-MAD proposed. Each functional has its own relaxations, but for the hybrids and any G₀W₀, which are on the r²SCAN+rVV10 structures. Of the checks against measurements that bear on such cells, HSE06 passed 1 and missed none, as the members' records say. A doped cell is one arrangement in one shape of cell, either of which can decide the sign of a change."}], "members": [{"member": "n = 0", "note": "Its own record lists a doubt.", "r²SCAN+rVV10": 2.23, "PBEsol": 1.84, "LDA": 1.82, "HSE06": 3.42, "dielectric-dependent hybrid": 3.0}, {"member": "n = 1 in 16 formula units, Ti₁₄Al₂O₃₁", "note": "Its own record lists a doubt.", "r²SCAN+rVV10": 2.33, "PBEsol": 1.96, "LDA": 1.94, "HSE06": 3.54, "dielectric-dependent hybrid": 3.33}, {"member": "n = 1 in 8 formula units, Ti₆Al₂O₁₅", "note": "As the cell repeats, its added Al atoms form endless sheets of sites under 4.7 Å apart.", "r²SCAN+rVV10": 2.62, "PBEsol": 2.21, "LDA": 2.19, "HSE06": 3.87, "dielectric-dependent hybrid": 3.81}], "agreement": {"margin": 0.02, "all methods": {"on_each_member's_sign": {"agree": 3, "disagree": 0}, "on_each_pair's_order": {"agree": 3, "disagree": 0}}, "PBEsol against r²SCAN+rVV10": {"on_each_member's_sign": {"agree": 3, "disagree": 0}, "on_each_pair's_order": {"agree": 3, "disagree": 0}, "mean_difference": -0.39, "mean_absolute_difference_as_percent_of_the_mean_size": 16.3, "mean_absolute_difference_in_changes_between_members_as_percent_of_their_mean_size": 10.3}, "LDA against r²SCAN+rVV10": {"on_each_member's_sign": {"agree": 3, "disagree": 0}, "on_each_pair's_order": {"agree": 3, "disagree": 0}, "mean_difference": -0.41, "mean_absolute_difference_as_percent_of_the_mean_size": 17.1, "mean_absolute_difference_in_changes_between_members_as_percent_of_their_mean_size": 10.3}, "HSE06 against r²SCAN+rVV10": {"on_each_member's_sign": {"agree": 3, "disagree": 0}, "on_each_pair's_order": {"agree": 3, "disagree": 0}, "mean_difference": 1.22, "mean_absolute_difference_as_percent_of_the_mean_size": 50.8, "mean_absolute_difference_in_changes_between_members_as_percent_of_their_mean_size": 15.4}, "dielectric-dependent hybrid against r²SCAN+rVV10": {"on_each_member's_sign": {"agree": 3, "disagree": 0}, "on_each_pair's_order": {"agree": 3, "disagree": 0}, "mean_difference": 0.987, "mean_absolute_difference_as_percent_of_the_mean_size": 41.2, "mean_absolute_difference_in_changes_between_members_as_percent_of_their_mean_size": 107.7}}}]}